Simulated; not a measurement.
{"formula": "Fe", "space_group": "R-3m", "property": "magnetic ground state among collinear orders", "method": {"name": "r²SCAN", "program": "dft", "known_error": "On metals of V to Ni other than oxides and halides in our tests, it told rightly whether a magnet has a net moment or is an antiferromagnet in 82 of 96, made strong magnets' net moments 14% too large on average, and gave moments to 13 of 22 that have no magnetic order. Its competing phases and elements may have used any of our builds. Put on one zero, their energies agreed within 0.13 meV per atom in nine of ten, but about one magnetic run in fifty ended in another state."}, "notes": ["The moments are spins alone, and a site's is that within a sphere whose radius is about 0.4 of its atom's shortest bond.", "A label such as Fe1 counts that element's sites, in the structure's order.", "Moments that are too large can reverse the polarisation's sign, as they do in iron.", "In our tests r²SCAN made most magnetic metals' net moments too large, a few by over half. A weak moment can be several times too large, and even a large one may not be real."], "caution": "Some of these results are doubtful; see the notes after them.", "structure": {"cell": {"a": 2.544, "c": 19.52}, "sites": [["Fe", "3a", 0, 0, 0], ["Fe", "6c", 0, 0, 0.2222]], "relaxed_in": "r²SCAN", "starting_structure": "a calculated one from the Alexandria database"}, "values": {"magnetic_order": "ferromagnetic", "kind_of_order_is_decided_in_this_method": true, "net_moment_μB_per_formula_unit": 2.79, "magnetisation_T": 2.68, "site_moments_μB": {"Fe1": 2.89, "Fe2": 2.91}, "spin_polarisation_at_fermi_level_percent": -71, "list_of_orders": [{"order": "parallel spins", "energy_meV_per_magnetic_atom": 0}, {"order": "spins opposed in none of the Fe1–Fe1 pairs at 2.54 Å, all of the Fe2–Fe2 pairs at 2.62 Å and none of the Fe1–Fe2 pairs at 2.62 Å", "energy_meV_per_magnetic_atom": 77}, {"order": "spins opposed in none of the Fe1–Fe1 pairs at 2.54 Å, none of the Fe2–Fe2 pairs at 2.62 Å and all of the Fe1–Fe2 pairs at 2.62 Å", "energy_meV_per_magnetic_atom": 168}]}, "measured": ["Measured on Fe (cubic): saturation magnetisation 2.15 T (298 K).", "Measured on Fe (bcc, Im-3m): saturation magnetisation 2.14 T.", "Measured on Fe (bcc, Im-3m): saturation magnetisation 2.16 T (293 K).", "Measured on Fe (bcc, Im-3m): saturation moment per atom 2.219 μB (extrapolated to 0 K).", "Measured on Fe (Im-3m): saturation moment per atom 2.22 μB (magnetization).", "Measured on Fe (Im-3m): saturation moment per atom 2.221 μB (extrapolated to 0 K)."], "ground_state": {"method": "r²SCAN", "program": "dft", "energy_above_hull_meV_per_atom": 145}, "notes_on_the_results": {"notes": ["By their coarse meshes of k-points, the list's energies can be several meV off.", "The polarisation is averaged over about 0.1 eV, and is negative since it favours the minority spin.", "Another structure of this formula, a measured one (COD 9006587) in space group Im-3m, lies 145 meV per atom below the crystal.", "This is the lowest state found from 13 collinear starts. The list's distances and energies, per Fe, are from rougher runs with fewer k-points, on the structure relaxed from parallel spins. With the two compared states relaxed and with the full k-points, the best other state lies 73 meV per Fe higher. The list leaves out further states, from +171 up."]}}